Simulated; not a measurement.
{"formula": "BaAgRu2O8", "space_group": "C2/m", "property": "Bader charges", "method": {"name": "r²SCAN, with Bader's analysis of the density", "program": "our DFT code", "known_error": "In our tests on over 100 crystals, our DFT code's and VASP's mean charges of an element differed by 0.01 e in the median, and by about 0.3 e at most, in perchlorates, where our DFT code's match a calculation with all the electrons."}, "notes": ["Sites are numbered by element in the order of the structure's list, and are given only where an element's atoms differ by 0.05 e or more.", "A Bader charge is not an oxidation state: in a salt it's usually smaller, and in an alloy it also counts how the atoms share the space.", "Our own script averages the atoms' charges, and gives any maximum of the density on a bond between two like atoms of a non-metal or metalloid to those atoms.", "Electrons between the atoms, as in an electride, count as an atom's unless the density has a maximum there.", "The remaining notes are on the crystal's structure and ground state.", "Without a U, r²SCAN can turn an insulating oxide or halide with moments into a metal.", "r²SCAN can give a metal moments that are too large, or that the real one lacks, and can choose the wrong order."], "caution": "The crystal's structure or ground state is in some doubt; see the notes after the results.", "structure": {"cell": {"a": 8.327, "b": 6.044, "c": 8.076, "beta": 95.94}, "sites": [["Ag", "2a", 0, 0, 0], ["Ba", "2c", 0, 0, 0.5], ["Ru", "4i", 0.3987, 0, 0.2266], ["O", "4i", 0.2656, 0, 0.0459], ["O", "4i", 0.3106, 0, 0.4162], ["O", "8j", -0.0123, 0.2545, 0.7739]], "relaxed_in": "r²SCAN", "starting_structure": "a calculated one from the Alexandria database"}, "values": {"mean_charges_e": {"Ag": 0.95, "Ba": 1.71, "Ru": 2.15, "O": -0.87}, "charges_of_unlike_sites_e": {"O1": -0.78, "O2": -0.92, "O3": -0.89}, "mean_basin_volumes_Å3": {"Ag": 16.4, "Ba": 25.6, "Ru": 12.5, "O": 16.5}}, "ground_state": {"method": "r²SCAN", "program": "our DFT code", "energy_above_hull_meV_per_atom": 92, "magnetic_order": "ferromagnetic", "kind_of_order_is_decided_in_this_method": false}, "notes_on_the_results": {"notes": ["The remaining notes are on the crystal's structure and ground state.", "The magnetic order is undecided, since the lowest states are too close to rank with confidence.", "The ground state leaves out spin–orbit coupling, which is strong on Ru, and can change or remove the moments, and with them the order and any gap."]}, "run_times": {"this_property": ["Our DFT code, r²SCAN single point with Bader charges (12 atoms, 512 k-points, spin-polarised): 52 s on 16 vCPUs (AMD EPYC)."]}}